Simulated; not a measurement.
{"formula": "NaNbSeS", "space_group": "P6_3mc", "property": "lattice thermal conductivity", "of": {"temperature_K": 600}, "method": {"name": "the phonons' Boltzmann equation with three-phonon, four-phonon and isotope scattering, and wave-like tunnelling between branches, on forces from r²SCAN", "program": "The DFT code, phono3py 4.13 and FourPhonon 1.3, with our own scripts for the force constants", "known_error": "In our test of r²SCAN near 300 K on 44 crystals that are bonded in three dimensions, it lay typically 13% above single crystals' measured values and 50% above polycrystals', and one in ten was off by a factor of 2."}, "notes": ["Se and S are ordered here on sites with like surroundings, over which a real sample may mix them at random. The conductivity is the ordered model's. Scattering by disorder is left out, so the disordered alloy's may be several times lower, above all where it mixes unlike masses.", "The conductivity is a mean over directions, for the perfect lattice as it is at 0 K, whether or not that survives to this temperature.", "The force constants were fitted to the forces in 108 randomly displaced supercells, with Born charges found by perturbation theory with r²SCAN.", "The strongest bonds set the cubic forces' share, which says little of a loosely held atom.", "The carriers' medians are weighted by the heat that each mode carries, and that of the free path needn't be the product of the other two. These medians follow whichever modes still carry the heat, so more scattering can raise them.", "The carriers' speed along a direction is only its part that way, and the figures that name no direction are of the mean.", "Branches are counted from the lowest at each wavevector.", "The phonons' mesh has 1,445 wavevectors, and a listed mode's share of the heat is that of all its equivalent wavevectors together. The modes nearest Γ also stand for the longer waves that the mesh misses, so their shares, and those of the lowest frequencies, depend on the mesh.", "Tunnelling between branches is in the conductivity, and is left out of the shares of the heat and of the medians.", "Wavevectors q are in the reciprocal axes of the conventional cell."], "caution": "Some of these results are doubtful; see the notes after them.", "values": {"conductivity_W_per_m_K": 4.8, "conductivity_by_axis_W_per_m_K": {"a": 6.5, "b": 6.5, "c": 1.5}, "isotopically_pure_conductivity_W_per_m_K": 4.9, "conductivity_in_100_nm_grains_W_per_m_K": 3.7, "conductivity_by_axis_within_one_100_nm_grain_W_per_m_K": {"a": 5.0, "b": 5.0, "c": 1.2}, "frequency_below_which_heat_is_carried_in_100_nm_grains_cm-1": {"50%": 100, "90%": 156}, "percent_of_heat_by_the_lowest_three_branches_in_100_nm_grains": 50, "lattice_thermal_diffusivity_mm2_per_s": 2.3, "isochoric_heat_capacity_MJ_per_m3_K": 2.11, "heat_carriers": {"median_free_path_nm": 14, "median_speed_km_per_s": 2.7, "median_lifetime_ps": 5.2, "percent_of_heat_capacity_that_carries_half_the_heat": 2.9}, "heat_carriers_along_the_best_direction": {"median_speed_km_per_s": 2.3, "median_lifetime_ps": 5.2, "percent_of_heat_capacity_that_carries_half_the_heat": 1.9}, "heat_carriers_along_the_worst_direction": {"median_speed_km_per_s": 1.4, "median_lifetime_ps": 4.8, "percent_of_heat_capacity_that_carries_half_the_heat": 0.7}, "frequency_below_which_heat_is_carried_cm-1": {"50%": 92, "90%": 145}, "percent_of_heat_by_frequency_cm-1": {"0 to 40": 20, "40 to 60": 9, "60 to 80": 13, "80 to 100": 15, "100 to 120": 18, "120 to 140": 13, "140 to 160": 4, "160 to 180": 2, "180 to 200": 2, "over 200": 4}, "percent_of_heat_by_branch": {"1": 14, "2": 22, "3": 20, "4": 11, "5": 13, "6": 10, "7 to 24": 9}, "modes_that_carry_the_most_heat": [{"branch": 3, "at": "q = (1/17, 0, 0)", "equivalent_wavevectors": 6, "frequency_cm-1": 36, "speed_km_per_s": 5.5, "lifetime_ps": 57, "percent_of_heat": 8.4}, {"branch": 2, "at": "q = (1/17, 0, 0)", "equivalent_wavevectors": 6, "frequency_cm-1": 22, "speed_km_per_s": 3.3, "lifetime_ps": 64, "percent_of_heat": 3.3}, {"branch": 3, "at": "q = (1/17, 0, 1/5)", "equivalent_wavevectors": 12, "frequency_cm-1": 41, "speed_km_per_s": 5.1, "lifetime_ps": 8.5, "percent_of_heat": 1.7}, {"branch": 5, "at": "q = (2/17, 1/17, 1/5)", "equivalent_wavevectors": 24, "frequency_cm-1": 92, "speed_km_per_s": 4.3, "lifetime_ps": 7.5, "percent_of_heat": 1.5}, {"branch": 2, "at": "q = (1/17, 0, 1/5)", "equivalent_wavevectors": 12, "frequency_cm-1": 25, "speed_km_per_s": 3.2, "lifetime_ps": 18, "percent_of_heat": 1.4}, {"branch": 5, "at": "q = (2/17, 0, 1/5)", "equivalent_wavevectors": 12, "frequency_cm-1": 73, "speed_km_per_s": 4.9, "lifetime_ps": 10, "percent_of_heat": 1.4}, {"branch": 1, "at": "q = (1/17, 0, 1/5)", "equivalent_wavevectors": 12, "frequency_cm-1": 25, "speed_km_per_s": 3.2, "lifetime_ps": 15, "percent_of_heat": 1.1}, {"branch": 3, "at": "q = (0, 0, 1/5)", "equivalent_wavevectors": 2, "frequency_cm-1": 24, "speed_km_per_s": 5.0, "lifetime_ps": 40, "percent_of_heat": 1.1}], "heat_capacity_weighted_anharmonic_linewidth_percent_of_frequency": 2.0, "cubic_forces_at_classical_thermal_displacements_percent_of_harmonic": 22, "four_phonon_percent_of_heat_carrying_phonons_scattering": 11, "tunnelling_percent_of_conductivity": 3}, "structure": {"cell": {"a": 3.488, "c": 14.518}, "sites": [["Na", "2a", 0, 0, 0], ["Nb", "2a", 0, 0, 0.2387], ["Se", "2b", "1/3", "2/3", 0.3537], ["S", "2b", "1/3", "2/3", 0.1336]], "relaxed_in": "r²SCAN", "starting_structure": "a calculated one from the Open Quantum Materials Database"}, "ground_state": {"method": "r²SCAN", "program": "dft", "energy_above_hull_meV_per_atom": 7, "magnetic_order": "none"}, "notes_on_the_results": {"notes": ["The conductivity would be 16% higher without four-phonon scattering, and 3% lower in the relaxation-time approximation.", "Our own correction for the longest sound waves, which phono3py's mesh samples poorly, gives 8% of the conductivity.", "The grains' walls are taken to scatter every phonon. The conductivity in grains includes 0.13 W/(m K) of tunnelling, which was calculated again with the walls' scattering added to the modes' widths. The values by axis within one grain include tunnelling.", "By the fitted force constants, the lowest optical mode at Γ is 47 cm⁻¹, moving the atoms mostly perpendicular to c, with 47% of its kinetic energy on Nb, 38% on Se and 14% on S; and the lowest mode of the waves that double the cell, at A, is 31 cm⁻¹, moving the atoms mostly perpendicular to c, with 43% of its kinetic energy on Nb, 36% on Se and 14% on S. Under 40 cm⁻¹ the fit can be off by tens of cm⁻¹, and can hide a weak instability. A mode can be low because its atoms are heavy, so these shares needn't show which atom is held most loosely.", "A separate calculation of its harmonic spectrum, by frozen waves, found no imaginary mode at its own wavevectors.", "The remaining notes are on the crystal's structure and ground state.", "At its size, the gap in r²SCAN is typically 20 to 40% too narrow, by our tests, and can be under half the real one."]}, "run_times": {"this_property": ["Drawing of randomly displaced supercells: 1 s on 4 vCPUs (AMD EPYC).", "r²SCAN single point, 88 runs: from 8 s (32 atoms, 15 k-points) to 26 s (40 atoms, 20 k-points) on 16 vCPUs (Intel Xeon), summing to 20 min.", "r²SCAN single point, 24 runs (24 atoms): from 17 s (18 k-points) to 33 s (20 k-points) on 4 vCPUs (Intel Xeon), summing to 10 min.", "r²SCAN DFPT permittivity and Born charges with their ground state (8 atoms, 243 k-points, further k-points of its own for the field's response): 20 s on 16 vCPUs (Intel Xeon).", "phono3py and FourPhonon, phonon Boltzmann transport with three-phonon scattering and randomly sampled four-phonon processes, after a fit of force constants to given forces (8 atoms, 1,445 three-phonon q-points): 5.4 min on 16 vCPUs (AMD EPYC).", "Together these used 7.6 vCPU-hours."]}}